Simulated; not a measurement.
{"formula": "LaAlO3", "space_group": "R-3c", "property": "a dopant's or impurity's charge states, levels and formation energy", "of": {"defect": "S on O's site"}, "series": ["Guests on O's site in LaAlO3 (R-3c)", "S on O's site in different crystals"], "results": {"r²SCAN": {"method": {"name": "r²SCAN supercell at one k-point, searched from several starting structures in PBEsol, corrected for its size, and set against HSE06's band edges, with the energies of the states that are stable or nearly so from a larger supercell of 200 atoms", "program": "VASP 6.6.1 for the supercells and the alignment of the band edges, and our DFT code for the host's permittivities, gap in HSE06 and competing phases, with our own scripts for the search, the relaxations and the size correction", "known_error": "As it's run here, against 16 measured levels of s and p elements on a site (12 in Si or Ge), this method was 0.09 eV off on average, or 7% of the gap (34% at worst), where guessing mid-gap is 31% off. That passed our mark. It gave no value for 2 more. The tests of the method as it's run here weren't blind: the calculation, and our rules for which values count, were refined after results on those cases had been seen, though nothing was fitted to them. Formation energies were checked only for 8 interstitial 3d metals in Si, and were 0.43 eV (16%) from measured ones on average, and mostly too low.", "formation_energies": "They are VASP's, all lowered by 0.12 eV, which is our DFT code's difference from it on single points at a charge of 0, each with its own elements. That is because VASP's PAW files here are lighter."}, "values": {"host_band_gap_in_HSE06_eV": 5.32, "stable_charges": [4, 2, 0], "further_charges_may_be_stable": true, "transition_levels": [{"charges": "+4/+2", "above_valence_band_eV": 0.89, "below_conduction_band_eV": 4.43}, {"charges": "+2/0", "above_valence_band_eV": 1.26, "below_conduction_band_eV": 4.06}], "formation_energy_with_fermi_level_at_valence_band_top_eV": {"+4": -1.02, "+3": 0.14, "+2": 0.75, "0": 3.27, "-1": 8.68}, "formation_energy_with_fermi_level_in_mid_gap_eV": 3.27, "growth_for_these_energies": {"favours_the_defect": "most", "chemical_potentials_from_elements_at_0_K_eV": {"S": -0.24, "O": -2.56}, "in_equilibrium_with": ["solid Al₂O₃ from the Materials Project", "solid La₂O₂S from the Materials Project"]}}, "bader_charges": {"method": "Bader's partition of r²SCAN's density in our DFT code, on VASP's structures and spins, in units of e. They are usually much smaller than formal charges.", "by_the_cell's_charge": {"+4": {"guest": 0.91, "atom_that_it_replaces": -1.58, "nearest_neighbours": [{"element": "O", "count": 2, "mean_charge": -1.34, "in_the_perfect_crystal": -1.58}]}, "+2": {"guest": -0.39, "atom_that_it_replaces": -1.58, "nearest_neighbours": [{"element": "O", "count": 1, "mean_charge": -1.25, "in_the_perfect_crystal": -1.58}]}, "0": {"guest": -1.41, "atom_that_it_replaces": -1.58, "nearest_neighbours": [{"element": "La", "count": 4, "mean_charge": 2.11, "in_the_perfect_crystal": 2.15}, {"element": "Al", "count": 2, "mean_charge": 2.58, "in_the_perfect_crystal": 2.6}]}}}, "second_code": {"method": "Our DFT code repeated the stable states in r²SCAN as single points on VASP's structures and spins, with its own PAW files and its own energies of the elements. It then searched each for a lower electronic state, with the spin free and the atoms held. The structures, the band edges, any change in a larger supercell and any hydrogen-like estimate are taken from the first calculation, so those aren't checked.", "levels_above_valence_band": {"(+4/+2)": {"VASP_eV": 0.89, "dft_eV": 0.92, "difference_as_percent_of_the_gap": 0.6}, "(+2/0)": {"VASP_eV": 1.26, "dft_eV": 1.27, "difference_as_percent_of_the_gap": 0.3}}, "formation_energy_from_the_elements_in_mid_gap": {"VASP_eV": 5.71, "dft_eV": 5.59, "difference_as_percent": -2.1}, "search_by_charge": {"+4": "It found no state more than 0.05 eV lower.", "+2": "It found no state more than 0.05 eV lower.", "0": "It found no state more than 0.05 eV lower."}}, "g0w0": {"method": "Our DFT code ran G₀W₀ from r²SCAN, without spin–orbit coupling, on the host's own cell, with a k-mesh of 3×3×3, and on the defect's closed shells, with the supercell's 80 sites and one k-point. A closed shell's quasiparticle gives the level with the atoms held, and our own code corrects that for the cell's size, taking its charge as a point. VASP's energy of the relaxation that follows is added where an electron leaves, and subtracted where one arrives. A level that takes several electrons at once is the mean of its steps. These levels weren't converged in the cell's size or checked against measurements, and a d or f level can depend strongly on the functional from which G₀W₀ starts.", "host's_gap_eV": 5.89, "levels": {"(+4/+2)": {"r²SCAN's_level_as_percent_of_HSE06's_gap": 17, "G₀W₀'s_level_above_its_valence_band_eV": 0.86, "as_percent_of_its_gap": 15, "steps": [{"from_charge": 4, "to_charge": 3, "G₀W₀'s_level_with_the_atoms_held_eV": 4.08, "r²SCAN's_relaxation_energy_eV": 2.66, "change_in_a_larger_supercell_eV": -0.04}, {"from_charge": 2, "to_charge": 3, "G₀W₀'s_level_with_the_atoms_held_eV": -0.07, "r²SCAN's_relaxation_energy_eV": 0.38, "change_in_a_larger_supercell_eV": 0.02}]}, "(+2/0)": {"r²SCAN's_level_as_percent_of_HSE06's_gap": 24, "G₀W₀'s_level_above_its_valence_band_eV": 1.29, "as_percent_of_its_gap": 22, "steps": [{"from_charge": 2, "to_charge": 1, "G₀W₀'s_level_with_the_atoms_held_eV": 4.69, "r²SCAN's_relaxation_energy_eV": 3.12, "change_in_a_larger_supercell_eV": 0.12}, {"from_charge": 0, "to_charge": 1, "G₀W₀'s_level_with_the_atoms_held_eV": 0.5, "r²SCAN's_relaxation_energy_eV": 0.54, "change_in_a_larger_supercell_eV": -0.16}]}}}}, "HSE06": {"method": {"name": "HSE06 supercell at one k-point, with the atoms relaxed from where r²SCAN left them after a search in PBEsol, and corrected for its size, with r²SCAN's changes of energy in a larger supercell of 200 atoms", "program": "Our DFT code, after the semilocal runs in VASP 6.6.1, with our own scripts for the search, the relaxations and the size correction", "known_error": "As it's run here, against 18 measured levels of s and p elements on a site (13 in Si or Ge), this method was 0.08 eV off on average, or 9% of the gap (36% at worst), and mostly too high, where guessing mid-gap is 32% off. That passed our mark. The tests of the method as it's run here weren't blind: the calculation, and our rules for which values count, were refined after results on those cases had been seen, though nothing was fitted to them."}, "values": {"host_band_gap_eV": 5.48, "stable_charges": [4, 2, 0], "further_charges_may_be_stable": true, "transition_levels": [{"charges": "+4/+2", "above_valence_band_eV": 0.97, "below_conduction_band_eV": 4.51}, {"charges": "+2/0", "above_valence_band_eV": 1.32, "below_conduction_band_eV": 4.16}]}}, "DD-RSH-CAM": {"method": {"name": "DD-RSH-CAM supercell at one k-point, with the atoms relaxed from where r²SCAN left them after a search in PBEsol, and corrected for its size, with r²SCAN's changes of energy in a larger supercell of 200 atoms", "program": "Our DFT code, after the semilocal runs in VASP 6.6.1, with our own scripts for the search, the relaxations and the size correction", "known_error": "As it's run here, against 16 measured levels of s and p elements on a site (13 in Si or Ge), this method was 0.10 eV off on average, or 10% of the gap (42% at worst), and mostly too high, where guessing mid-gap is 31% off. That passed our mark. It gave no value for 2 more. The tests of the method as it's run here weren't blind: the calculation, and our rules for which values count, were refined after results on those cases had been seen, though nothing was fitted to them."}, "values": {"stable_charges": null, "transition_levels": null}}}, "formation_energy_from_the_elements_in_mid_gap": {"about": "The guest comes from its element at 0 K, and any atom that it replaces returns to its own, so no compound limits their chemical potentials. The Fermi level is in the middle of HSE06's gap, and each method has its own lowest charge there. The elements have r²SCAN's structures and magnetic orders in each method, but for weak moments and moves worth under 0.05 eV, and any change that r²SCAN found in a larger supercell is added in each. Unless it's noted otherwise, the r²SCAN and rev-vdW-DF2 values are VASP's, shifted by our DFT code's difference from it on single points in r²SCAN. The HSE06 value comes from the same code and supercells as its levels, with no dispersion forces. The rev-vdW-DF2 value comes from single points in VASP on r²SCAN's structures and spins, at each charge within 0.5 eV of the lowest in r²SCAN. HSE06's and rev-vdW-DF2's formation energies haven't been checked against measurements.", "r²SCAN": {"program": "VASP, shifted towards our DFT code", "charge": 0, "energy_eV": 5.59}, "HSE06": {"program": "our DFT code", "charge": 0, "energy_eV": 5.26, "by_charge_with_fermi_level_at_valence_band_top_eV": {"+4": 0.69, "+2": 2.62, "0": 5.26}}, "rev-vdW-DF2": {"program": "VASP, shifted towards our DFT code", "charge": 0, "energy_eV": 5.54}, "agreement": {"on_the_sign": "they agree", "spread_eV": 0.33, "spread_as_percent_of_the_mean_size": 6}}, "explaining_quantities": {"about": "These are for the first supercell, and the charges that came out stable, except those whose energy is only an estimate. Each functional relaxes from the last one's structure, and stops once it's predicted to gain under 8 meV more (16 in r²SCAN, after its first step), so distances may be a few hundredths of an Å off its own minimum, or still the last one's. One k-point can split bonds that should be equal, by as much as 6% for a soft centre in a narrow gap, and so a splitting of that size doesn't show a real distortion. A guest's move off its site may be false too. Orbitals are Kohn–Sham ones at the supercell's one k-point, which misses the band edges, and count from that functional's own valence-band top with no correction for the cell's charge, so they aren't transition levels. The nearest atoms needn't all be bonded.", "host_band_edges_on_r²SCAN's_structure_with_the_mean_potentials_aligned": {"r²SCAN": {"valence_band_top_eV": 0.0, "conduction_band_bottom_eV": 4.39}, "HSE06": {"valence_band_top_eV": -0.78, "conduction_band_bottom_eV": 4.54}}, "host_static_permittivity_in_r²SCAN_principal_values": [26.1, 26.1, 29.2], "r²SCAN": {"moments_and_shares": "within VASP's atomic spheres", "nearest_atoms_of_the_replaced_atom_Å": {"Al": [1.9, 1.9]}, "by_charge": {"+4": {"nearest_atoms_Å": {"O": [1.62, 1.63]}, "largest_move_of_a_host_atom_Å": 0.7, "the_cell's_moment_μB": 0, "highest_filled_orbital": {"eV": -0.01, "percent_on_the_guest": 20}, "lowest_empty_orbital": {"eV": 2.88, "percent_on_the_guest": 31}}, "+2": {"nearest_atoms_Å": {"O": [1.72], "Al": [2.19]}, "guest_off_its_site_Å": 0.13, "largest_move_of_a_host_atom_Å": 0.85, "the_cell's_moment_μB": 0, "highest_filled_orbital": {"eV": 0.15, "percent_on_the_guest": 16}, "lowest_empty_orbital": {"eV": 3.15, "percent_on_the_guest": 32}}, "0": {"nearest_atoms_Å": {"Al": [2.17, 2.17], "La": [2.68]}, "guest_off_its_site_Å": 0.06, "largest_move_of_a_host_atom_Å": 0.26, "the_cell's_moment_μB": 0, "highest_filled_orbital": {"eV": 0.49, "percent_on_the_guest": 22}, "lowest_empty_orbital": {"eV": 4.69, "percent_on_the_guest": 0}}}}, "HSE06": {"moments_and_shares": "Hirshfeld's and Voronoi's, in our DFT code", "nearest_atoms_of_the_replaced_atom_Å": {"Al": [1.9, 1.91]}, "by_charge": {"+4": {"nearest_atoms_Å": {"O": [1.6, 1.61]}, "guest_off_its_site_Å": 0.67, "largest_move_of_a_host_atom_Å": 0.72, "the_cell's_moment_μB": 0, "highest_filled_orbital": {"eV": 0.14, "percent_on_the_guest": 29}, "lowest_empty_orbital": {"eV": 4.27, "percent_on_the_guest": 38}}, "+2": {"nearest_atoms_Å": {"O": [1.69], "Al": [2.21]}, "guest_off_its_site_Å": 0.13, "largest_move_of_a_host_atom_Å": 0.88, "the_cell's_moment_μB": 0, "highest_filled_orbital": {"eV": 0.24, "percent_on_the_guest": 25}, "lowest_empty_orbital": {"eV": 4.58, "percent_on_the_guest": 38}}, "0": {"nearest_atoms_Å": {"Al": [2.18, 2.18], "La": [2.67]}, "guest_off_its_site_Å": 0.05, "largest_move_of_a_host_atom_Å": 0.27, "the_cell's_moment_μB": 0, "highest_filled_orbital": {"eV": 0.58, "percent_on_the_guest": 28}, "lowest_empty_orbital": {"eV": 5.84, "percent_on_the_guest": 4}}, "-1": {"is_settled": false, "nearest_atoms_Å": {"Al": [2.17, 2.17]}, "guest_off_its_site_Å": 0.18, "largest_move_of_a_host_atom_Å": 0.34, "the_cell's_moment_μB": 1, "moment_on_the_guest_μB": 0.04, "highest_filled_orbital": {"eV": 5.21, "percent_on_the_guest": 6}, "lowest_empty_orbital": {"eV": 5.68, "percent_on_the_guest": 4}}}}, "DD-RSH-CAM": {"moments_and_shares": "Hirshfeld's and Voronoi's, in our DFT code", "nearest_atoms_of_the_replaced_atom_Å": {"Al": [1.9, 1.91]}, "by_charge": {"+4": {"is_settled": false, "nearest_atoms_Å": {"O": [1.59, 1.59]}, "largest_move_of_a_host_atom_Å": 0.75, "the_cell's_moment_μB": 0, "highest_filled_orbital": {"eV": 0.33, "percent_on_the_guest": 35}, "lowest_empty_orbital": {"eV": 5.57, "percent_on_the_guest": 37}}, "+2": {"is_settled": false, "nearest_atoms_Å": {"O": [1.67], "Al": [2.22]}, "guest_off_its_site_Å": 0.12, "largest_move_of_a_host_atom_Å": 0.91, "the_cell's_moment_μB": 0, "highest_filled_orbital": {"eV": 0.35, "percent_on_the_guest": 30}, "lowest_empty_orbital": {"eV": 5.85, "percent_on_the_guest": 37}}, "0": {"is_settled": false, "nearest_atoms_Å": {"Al": [2.18, 2.18], "La": [2.68]}, "guest_off_its_site_Å": 0.05, "largest_move_of_a_host_atom_Å": 0.27, "the_cell's_moment_μB": 0, "highest_filled_orbital": {"eV": 0.72, "percent_on_the_guest": 34}, "lowest_empty_orbital": {"eV": 6.89, "percent_on_the_guest": 3}}, "-1": {"is_settled": false, "nearest_atoms_Å": {"Al": [2.17, 2.17]}, "guest_off_its_site_Å": 0.18, "largest_move_of_a_host_atom_Å": 0.34, "the_cell's_moment_μB": 1, "moment_on_the_guest_μB": 0.04, "highest_filled_orbital": {"eV": 5.67, "percent_on_the_guest": 5}, "lowest_empty_orbital": {"eV": 6.7, "percent_on_the_guest": 4}}}}}, "structure": {"host": {"relaxed_in": "r²SCAN", "relaxed_by": "our DFT code", "cell": {"a": 5.369, "c": 13.111}, "sites": [["La", "6a", 0, 0, 0.25], ["Al", "6b", 0, 0, 0], ["O", "18e", 0.47, 0, 0.25]], "starting_structure": "a measured one from the Crystallography Open Database"}, "defect_in_r²SCAN": {"supercell_vectors_Å": [[-5.369, 3.1, 8.74], [-5.369, -3.1, -8.74], [0.0, -6.199, 8.74]], "the_16_nearest_atoms_from_the_guest_by_charge_Å": {"+4": [["O", 0.92, 1.29, 0.32], ["O", 0.94, -0.76, -1.09], ["Al", -0.19, 1.4, 1.93], ["Al", -0.2, -2.29, -0.68], ["La", -0.16, 1.47, -2.09], ["O", -1.5, 1.99, 0.7], ["O", -1.46, -1.32, -1.7], ["La", 2.83, -0.42, 0.61], ["O", 1.2, 0.44, 2.68], ["O", 1.15, -2.7, 0.52], ["La", -2.94, -0.34, 0.48], ["O", -1.42, 0.59, 2.89], ["O", -1.48, -2.92, 0.35], ["O", -2.62, 1.18, -1.67], ["La", -0.09, -1.93, 2.72], ["O", 2.71, 1.29, -1.82]], "+2": [["O", 1.0, -0.35, -1.35], ["Al", -0.07, -1.91, -1.07], ["Al", 0.16, 1.83, 1.3], ["O", 1.45, 2.28, 0.03], ["O", -1.35, -1.03, -2.16], ["O", 1.32, -2.41, 0.13], ["O", -1.21, 0.96, 2.3], ["La", -2.81, 0.01, 0.07], ["La", 0.06, 1.8, -2.17], ["O", -1.21, 2.58, 0.22], ["O", 1.44, 0.87, 2.3], ["La", 0.12, -1.61, 2.37], ["La", 2.9, 0.1, 0.2], ["O", -1.32, -2.66, -0.08], ["O", -2.41, 1.55, -2.02], ["O", -2.38, -1.46, 2.13]], "0": [["Al", 0.23, -1.75, -1.26], ["Al", 0.23, 1.77, 1.23], ["La", -2.68, 0.01, -0.01], ["La", 0.25, -1.59, 2.26], ["La", 0.24, 1.6, -2.27], ["O", 1.48, 0.74, 2.25], ["O", 1.48, -0.7, -2.26], ["O", 1.65, -2.28, -0.09], ["O", 1.65, 2.28, 0.06], ["O", -1.18, -1.06, -2.33], ["O", -1.18, 1.09, 2.31], ["O", -1.05, -2.61, -0.14], ["O", -1.05, 2.62, 0.11], ["La", 2.9, 0.01, -0.01], ["O", -2.24, -1.47, 2.08], ["O", -2.24, 1.5, -2.11]]}}}, "notes": {"on all the methods": ["Charges from +4 to −2 were calculated, in a supercell of 80 atoms whose images lie 10.7 Å apart. There, at one mean-value k-point, away from Γ, VASP relaxed 100 defect structures with PBEsol, and then, with r²SCAN, the best at each charge that the defect held. A relaxation stops, often at its first step in the second functional, once it is predicted to gain under 4 meV more in the first or 8 meV in the second (16 after its first step), and that gain is counted. One that runs out of steps may have up to 50 meV left. The size correction (after Kumagai and Oba) uses a static permittivity of 26 to 29 by axis. Of the structures in PBEsol, 56 began from random distortions, at charges of +4, +3, +2, +1, 0 and −1, and five of these came to no usable end. Where PBEsol left other forms near the best there, the lowest few were relaxed in r²SCAN too. Last, ten in PBEsol began from the best structure of a nearby charge. That stage found no clearly lower state that is counted. Since the first supercell's size can decide between close structures, one more of them, at a charge of 0, was relaxed in r²SCAN in a larger one too. No clearly lower state came of that.", "An electron that might trap itself beside it wasn't sought.", "Every value leaves out spin–orbit coupling, which in r²SCAN hardly changes the host's gap.", "The host was relaxed with its symmetry kept. On a coarser k-mesh that both codes took, VASP's gap with the supercell's PAW files differs from our DFT code's in HSE06 by +0.005 eV (+0.1%), and in DD-RSH-CAM by +0.012 eV (+0.2%).", "DD-RSH-CAM's share of exact exchange comes from the electronic permittivity in r²SCAN, and wasn't made self-consistent. Fitted to the screening in the random-phase approximation on r²SCAN's bands, its inverse range is 1.53 Å⁻¹.", "The search can still miss a lower structure. In 91 settled defects of a random sample, twelve further random starting structures at each charge that they held lowered the least energy at some Fermi level by over 0.1 eV in 11, in r²SCAN's first supercell. The median of those falls was 0.4 eV (17% of the gap), and the largest 1.9 eV. Counting unstable charges too, 27 of 424 states fell by over 0.1 eV. This record's values include no such further random structures.", "To scale any error here, 0.1 eV is 1.9% of this crystal's gap in HSE06. The tests and other runs of ours that the methods' notes cite mostly used earlier builds of the programs."], "on r²SCAN": ["Aligned by the mean electrostatic potential, HSE06's valence-band top lies 0.78 eV below r²SCAN's, and its conduction-band bottom 0.14 eV above r²SCAN's, whose gap is 4.39 eV with the supercell's settings. Unless it is said below, a deep level stays put while those edges move, so its depth changes by that edge's shift.", "With r²SCAN, VASP also relaxed the states that are stable or nearly so in a larger supercell, of 200 atoms whose images lie 14.2 Å apart, and corrected them likewise. That changed their energies by −0.04 eV at +4, −0.08 eV at +3, −0.06 eV at +2, +0.05 eV at +1, −0.10 eV at 0 and −0.23 eV at −1. One more state was run in that cell, but at a charge of +1, not every run there finished and came to rest, so its energy is less sure. The results include those changes, while the structures and the relaxation that follows a capture are the first cell's. Any other charge takes the change of the nearest one that was repeated. Counting from the valence-band top, the first cell alone gave (+4/+2) at 0.90 eV; (+2/0) at 1.28 eV. A still larger cell might move the formation energy by up to as much again, either way.", "The level (+4/+2) takes more than one electron at once (negative U), and there the charge +3 lies 0.27 eV higher. The level (+2/0) takes more than one electron at once, but there the charge +1 lies 0.08 eV higher with its hole self-trapped (and its self-interaction taken out), so near that a negative U isn't shown. No negative state was found to be stable in the gap (though the crossing (0/−1) lies only 0.09 eV inside the conduction band).", "At a charge of 0, it has 2 Al at 2.17 Å and 4 La at 2.68 to 2.90 Å, where O had 2 Al at 1.90 Å and 4 La at 2.52 to 2.85 Å. At a charge of +2, it has 1 O at 1.72 Å and 2 La at 2.82 to 2.87 Å, where O had 2 Al at 1.90 Å and 3 La at 2.52 to 2.68 Å (of which 1 La is now 2.81 Å away and 2 Al are now 2.19 to 2.25 Å away), and one O atom has moved 0.8 Å towards the defect's site. At a charge of +4, it has 2 O at 1.62 Å and 1 La at 2.56 Å, where O had 2 Al at 1.90 Å and 3 La at 2.52 to 2.68 Å (of which 2 La are now 3.00 to 3.34 Å away and 2 Al are now 2.39 Å away), and lies 0.7 Å off the site, and 2 O atoms have moved 0.7 Å towards the defect's site.", "The following capture's numbers are only for information, and aren't settled, since one of its two states is never stable. At a charge of +1 the defect can capture an electron from the conduction-band bottom, which frees 4.14 eV. The atoms then move, by 1.8 amu^½ Å in mass-weighted distance, and give 0.81 eV to phonons, so the emission peaks at 3.32 eV. Of that relaxation, 0.38 eV is the correction for the cell's size, mostly for the ions' polarisation beyond it. The motion and its forces are only those within the cell. By the forces that set off that motion, the phonons' mean energy is 62 meV, and so the Huang–Rhys factor is 13. That makes the band 0.53 eV wide at half its height in the cold, and 0.58 eV at 300 K. The two states' parabolas cross 3.4 eV up, which is the classical barrier to capture without light. Any error in HSE06's gap passes into these energies. This capture is at the level (+1/0), 1.18 eV above the valence-band top and 4.14 eV below the conduction-band bottom. That isn't among the levels above, since the state at a charge of +1 misses being stable by 0.08 eV where it comes nearest. In that state the hole traps itself. 30% of its orbital is on one S, with 50% in all on three O, up to 5.3 Å away. The S's 2 bonds to Al, of 2.17 Å, lengthen by 0.03 Å, and its 4 bonds to La, of 2.68 to 2.90 Å, lengthen by between 0.01 and 0.07 Å.", "At a charge of +4 at least one starting structure didn't settle, or moved atoms too far out for this cell, and is left out. Much of the conduction-band bottom lies on La, whose 4f levels r²SCAN misplaces, so the defect's levels are less sure than usual.", "With the Fermi level at the valence-band top, the formation energy is 2.09 eV at a charge of +1. By these runs that charge is never stable.", "O₂ is taken as no richer than at 1000 K and 1 bar, and all else is at 0 K. With the Fermi level less than 0.26 eV above the valence-band top its energy is below zero, so it would form until it had pushed the Fermi level back.", "At a charge of −1, where it isn't stable, the last carriers may be the band's own, which only so small a cell holds near the defect. The size correction reaches 1.8 eV in the first supercell, so the energy at a charge of +4 is less sure. HSE06 often makes so wide a gap too narrow, by a few tenths of an eV or, in the widest, by over 2 eV, so levels may lie further from one edge or both than is given, and one just inside the true gap may be missed. The edges' error also passes into the formation energies of charged states, and of those with a shallow or localised carrier.", "The chemical potentials rest on energies at 0 K in r²SCAN, by our DFT code, of the elements, the host and any competing phases, each relaxed within its symmetry and searched for lower magnetic states in small cells. Those phases were picked from lists of known and predicted crystals by earlier calculations and learned potentials' estimates, so one may have been missed. Unmeasured cells that seem to be only the host with a little of the guest weren't counted.", "The formation energy depends only on the difference between the two chemical potentials, and other pairs may give the same.", "No charge more positive than +4 was calculated, though it may reach one, so a level may be missing, and the formation energy too high.", "Only the nearest neighbours are listed, so longer bonds may be left out."], "on HSE06": ["Our DFT code then relaxed the perfect cell and eight of the defect's structures in HSE06, on the same lattice. The perfect cell's atoms moved by up to 0.03 Å, which gained 0.03 eV, and the defect's structures were given the same moves beforehand. The valence-band top and the gap of 5.48 eV are HSE06's by our DFT code for the crystal's own cell, whose atoms were relaxed likewise, but on a k-mesh and with its symmetry kept. That widened the gap by 0.16 eV.", "A carrier is widely spread in the hybrid. Such an electron's level is less sure. The levels beside a charge of −1 aren't settled.", "A charge of −1 isn't counted, since its last carriers are probably the band's own, which only so small a cell holds near the defect.", "At each structure's end our DFT code searched for a lower electronic state, with the net spin free. The atoms were held in that search, so it can miss a state that is lower only once they have moved. For the states that count it found none more than 0.03 eV lower.", "With r²SCAN, VASP also relaxed the states that are stable or nearly so in a larger supercell, of 200 atoms whose images lie 14.2 Å apart, and corrected them likewise. That changed their energies by −0.04 eV at +4, −0.08 eV at +3, −0.06 eV at +2, +0.05 eV at +1, −0.10 eV at 0 and −0.23 eV at −1. One more state was run in that cell, but at a charge of +1, not every run there finished and came to rest, so its energy is less sure. HSE06 wasn't run in that cell, and its energies at those charges are given the same changes. Any other charge takes the change of the nearest one that was repeated.", "As the Fermi level rises through the gap, the defect's charge seems to go from +4 to +2, then 0, then −1. (+4/+2) lies 0.97 eV above the valence-band top and 4.51 eV below the conduction-band bottom. It takes more than one electron at once (negative U), and there the charge +3 lies 0.62 eV higher. (+2/0) lies 1.32 eV above the valence-band top and 4.16 eV below the conduction-band bottom. It takes more than one electron at once (negative U), and there the charge +1 lies 0.49 eV higher. (0/−1) isn't settled, and came out 5.40 eV above the valence-band top and 0.08 eV below the conduction-band bottom.", "Counting from the valence-band top, the study from r²SCAN's energies, in HSE06's gap of 5.32 eV on r²SCAN's structure, has (+4/+2) at 0.89 eV; (+2/0) at 1.26 eV.", "At a charge of 0, it has 2 Al at 2.18 Å and 4 La at 2.67 to 2.90 Å, where O had 2 Al at 1.91 Å and 4 La at 2.49 to 2.87 Å. At a charge of −1, with one unpaired electron and 42% of the atoms' spin on five La and one S, it has 2 Al at 2.17 Å and 4 La at 2.73 to 2.78 Å, where O had 2 Al at 1.91 Å and 4 La at 2.49 to 2.87 Å. At a charge of +2, it has 1 O at 1.69 Å and 2 La at 2.82 to 2.87 Å, where O had 2 Al at 1.91 Å and 3 La at 2.49 to 2.69 Å (of which 1 La is now 2.80 Å away and 2 Al are now 2.21 to 2.25 Å away), and one O atom has moved 0.9 Å towards the defect's site. At a charge of +4, it has 2 O at 1.61 Å and 1 La at 2.56 Å, where O had 2 Al at 1.91 Å and 3 La at 2.49 to 2.69 Å (of which 2 La are now 2.99 to 3.35 Å away and 2 Al are now 2.41 Å away), and lies 0.7 Å off the site, and 2 O atoms have moved 0.7 Å towards the defect's site.", "The defect's own relaxation in HSE06 gained 0.05 eV at +4, 0.11 eV at +3, 0.03 eV at +2, 0.04 eV at +1, 0.01 eV at 0 and 0.02 eV at −1. At a charge of −1 a carrier has a wide orbital, which in so small a cell gains up to 0.15 eV too much by exchange with itself, so it may be bound that much less.", "The following capture's numbers are only for information, and aren't settled, since one of its two states isn't counted as stable. At a charge of +2 the defect can capture an electron from the conduction-band bottom, which frees 3.67 eV. Of that relaxation, 0.40 eV is the correction for the cell's size, mostly for the ions' polarisation beyond it. The motion and its forces are only those within the cell. By the forces that set off that motion, the phonons' mean energy is 55 meV, and so the Huang–Rhys factor is 54. That makes the band 0.96 eV wide at half its height in the cold, and 1.08 eV at 300 K. The two states' parabolas cross 0.04 eV up, which is the classical barrier to capture without light. Any error in HSE06's gap passes into these energies. This capture is at the level (+2/+1), 1.81 eV above the valence-band top and 3.67 eV below the conduction-band bottom. That isn't among the levels above, since the state at a charge of +1 misses being stable by 0.49 eV where it comes nearest. In that state, with one unpaired electron and 75% of the atoms' spin on one S and two O, it has 2 Al at 2.21 Å and 4 La at 2.70 to 2.94 Å, where O had 2 Al at 1.91 Å and 4 La at 2.49 to 2.87 Å.", "At a charge of +4 at least one starting structure didn't settle, or moved atoms too far out for this cell, and is left out. Much of the conduction-band bottom lies on La, whose 4f levels r²SCAN misplaces, so the defect's levels are less sure than usual.", "HSE06 often makes so wide a gap too narrow, by a few tenths of an eV or, in the widest, by over 2 eV, so levels may lie further from one edge or both than is given, and one just inside the true gap may be missed.", "No charge more positive than +4 was calculated, though it may reach one, so a level may be missing, and the formation energy too high.", "Only the nearest neighbours are listed, so longer bonds may be left out."], "on DD-RSH-CAM": ["Our DFT code then relaxed the perfect cell and eight of the defect's structures in DD-RSH-CAM, on the same lattice. The perfect cell's atoms moved by up to 0.02 Å, which gained 0.02 eV, and the defect's structures were given the same moves beforehand. The valence-band top and the gap of 6.42 eV are DD-RSH-CAM's by our DFT code for the crystal's own cell, whose atoms were relaxed likewise, but on a k-mesh and with its symmetry kept. That widened the gap by 0.10 eV. DD-RSH-CAM's share of exact exchange falls from 100% at short range to 23% at long range, which is the inverse of the crystal's electronic permittivity, and is half way between at 0.3 Å.", "At each structure's end our DFT code searched for a lower electronic state, with the net spin free. The atoms were held in that search, so it can miss a state that is lower only once they have moved. For the states that count it found none more than 0.03 eV lower.", "With r²SCAN, VASP also relaxed the states that are stable or nearly so in a larger supercell, of 200 atoms whose images lie 14.2 Å apart, and corrected them likewise. That changed their energies by −0.04 eV at +4, −0.08 eV at +3, −0.06 eV at +2, +0.05 eV at +1, −0.10 eV at 0 and −0.23 eV at −1. One more state was run in that cell, but at a charge of +1, not every run there finished and came to rest, so its energy is less sure. DD-RSH-CAM wasn't run in that cell, and its energies at those charges are given the same changes. Any other charge takes the change of the nearest one that was repeated.", "Its levels in DD-RSH-CAM aren't settled, since at a charge of −1 a carrier has a wide orbital, which in so small a cell gains up to 0.4 eV too much by exchange with itself.", "Counting from the valence-band top, the study from r²SCAN's energies, in HSE06's gap of 5.3 eV, has (+4/+2) at 0.89 eV; (+2/0) at 1.26 eV. That puts (+4/+2) 4.43 eV and (+2/0) 4.06 eV below HSE06's conduction-band bottom.", "These further numbers aren't settled. By DD-RSH-CAM's own states, at +4, +3, +2, +1, 0 and −1, the metastable (+1/0) lies 1.45 eV above the valence-band top, (+4/+2) lies 1.71 eV above the valence-band top, (+2/0) lies 2.06 eV above the valence-band top and (0/−1) lies 0.27 eV below the conduction-band bottom. The energy of so spread an electron depends on the cell. At its one k-point, the perfect crystal's lowest empty level lies 0.48 eV above the conduction-band bottom, and the electron gains up to 0.42 eV by exchange with itself."]}, "run_times": ["HSE06 single point, with a search for lower states, in our DFT code, 2 runs (80 atoms): 240 to 334 s each on 8 vCPUs (AMD EPYC).", "HSE06 relaxation, with a search for lower states, in our DFT code, 9 runs (80 atoms): 300 to 7,458 s each on 8 vCPUs (AMD EPYC, Intel Xeon).", "HSE06 band edges of the host in our DFT code (10 atoms): 9 s on 16 vCPUs (AMD EPYC).", "HSE06 relaxation of the host's own cell in our DFT code (10 atoms): 35 s on 8 vCPUs (Intel Xeon).", "HSE06 band edges of the host in our DFT code (10 atoms): 36 s on 8 vCPUs (Intel Xeon).", "DD-RSH-CAM single point, with a search for lower states, in our DFT code (80 atoms): 349 s on 8 vCPUs (AMD EPYC).", "DD-RSH-CAM relaxation, with a search for lower states, in our DFT code, 9 runs (80 atoms): 354 to 9,182 s each on 8 vCPUs (AMD EPYC, Intel Xeon).", "DD-RSH-CAM band edges of the host in our DFT code (10 atoms): 19 s on 16 vCPUs (AMD EPYC).", "DD-RSH-CAM relaxation of the host's own cell in our DFT code (10 atoms): 54 s on 8 vCPUs (Intel Xeon).", "DD-RSH-CAM band edges of the host in our DFT code (10 atoms): 38 s on 8 vCPUs (AMD EPYC).", "HSE06 single point of a reference in our DFT code, 2 runs (2 to 32 atoms): 10 to 114 s each on 8 vCPUs (AMD EPYC).", "r²SCAN single point, with a search for lower states, in our DFT code, 4 runs (80 atoms): 42 to 138 s each on 8 vCPUs (AMD EPYC, Intel Xeon).", "r²SCAN single point of a reference in our DFT code, 2 runs (2 to 32 atoms): 9 to 12 s each on 8 vCPUs (AMD EPYC).", "G₀W₀ of the host in our DFT code (10 atoms): 23 s on 16 vCPUs (Intel Xeon).", "G₀W₀ of a doped supercell in our DFT code, 3 runs (80 atoms): 51 to 94 s each on 16 vCPUs (AMD EPYC)."]}